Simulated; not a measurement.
{"formula": "VCrP4", "space_group": "Cm", "property": "electric field gradients and quadrupole couplings", "method": {"name": "r²SCAN", "program": "dft", "known_error": "In our tests on 74 crystals, none a known magnet or with a U, 83 quadrupole couplings lay typically 10% from the measured ones, but small ones can be far off, and in four salts with nearly degenerate d orbitals Fe's Mössbauer splittings were mostly 1.6 to 3 times too large."}, "notes": ["The gradients are for atoms at rest. Vzz is the tensor's principal value of largest size. A coupling is the size of eQVzz/h, for the isotope's tabulated quadrupole moment Q (Stone, IAEA, INDC(NDS)-0833, 2021). A site's number counts its element's sites in the structure's order.", "At Cr, P1, P2, P3 and P4, a coarser mesh of k-points may change the gradient by up to a quarter, or by 0.04 × 10²¹ V/m² where it is small.", "The gradients are those of the magnetic state, whose order, uneven filling of the orbitals or slight distortion can give a site a gradient or an asymmetry that the structure's symmetry forbids. Where it makes a site's atoms differ, the largest is given. An NQR line leaves out the hyperfine field of that order, which would split it.", "The remaining notes are on the crystal's structure and ground state.", "r²SCAN puts the magnetic metals Cr, Fe and Co too low in energy beside many of their compounds, so one that has been made can seem unstable, most of all where that element is among its competing phases.", "r²SCAN can give a metal moments that are too large, or that the real one lacks, and can choose the wrong order."], "caution": "The crystal's structure or ground state is in some doubt; see the notes after the results.", "structure": {"cell": {"a": 8.287, "b": 3.052, "c": 7.136, "beta": 119.19}, "sites": [["V", "2a", 0, 0, 0], ["Cr", "2a", 0.3153, 0, 0.4051], ["P", "2a", 0.0101, 0, 0.6665], ["P", "2a", 0.2976, 0, 0.7264], ["P", "2a", 0.5549, 0, 0.297], ["P", "2a", 0.7604, 0, 0.1084]], "relaxed_in": "r²SCAN", "starting_structure": "a calculated one from the Open Quantum Materials Database"}, "values": {"sites": {"V": {"Vzz_1e21_V_per_m2": 2.87, "asymmetry": 0.13, "Vzz_axis": "along b", "isotope": "51V", "quadrupole_coupling_size_MHz": 3.61, "highest_NQR_line_MHz": 0.773}, "Cr": {"Vzz_1e21_V_per_m2": 5.13, "asymmetry": 0.2, "isotope": "53Cr", "quadrupole_coupling_size_MHz": 18.6, "highest_NQR_line_MHz": 9.37}, "P1": {"Vzz_1e21_V_per_m2": -7.47, "asymmetry": 0.22}, "P2": {"Vzz_1e21_V_per_m2": -6.52, "asymmetry": 0.67}, "P3": {"Vzz_1e21_V_per_m2": -3.54, "asymmetry": 0.07}, "P4": {"Vzz_1e21_V_per_m2": -2.48, "asymmetry": 0.11}}}, "ground_state": {"method": "r²SCAN", "program": "dft", "energy_above_hull_meV_per_atom": 53, "magnetic_order": "antiferromagnetic", "kind_of_order_is_decided_in_this_method": false}, "notes_on_the_results": {"notes": ["By Löwdin's projections, V's d orbitals hold 4.14 electrons, and dxy + dx²−y² − (dxz + dyz)/2 − dz² is +0.12, with z along the axis of Vzz. These counts move charge from anions to cations, so they compare only between sites with like neighbours, and to about 0.03 electron. A positive imbalance makes Vzz more positive, but uneven p orbitals, which aren't counted, often outweigh it.", "The remaining notes are on the crystal's structure and ground state.", "The magnetic order is undecided, since the lowest states are too close to rank with confidence.", "The ground state's bands, in r²SCAN, touch or overlap only slightly, and that functional can close a real gap."]}, "run_times": {"this_property": ["r²SCAN single point with electric field gradients, 2 runs (12 atoms, spin-polarised): 51 s (588 k-points) and 92 s (1,215 k-points) on 16 vCPUs (AMD EPYC).", "r²SCAN single point (12 atoms, 648 k-points, spin-polarised): 48 s on 16 vCPUs (AMD EPYC).", "Together these used 51 vCPU-minutes."]}}